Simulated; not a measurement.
{"formula": "KAgMnBr6", "space_group": "P312", "property": "refractive index and optical absorption", "method": {"name": "r²SCAN+U+rVV10 by independent particles, moved to HSE06's gap, without excitons, local fields, phonons or spin–orbit coupling", "program": "dft", "known_error": "We have no test on magnets, and in our tests on 54 other crystals with direct gaps over 1.2 eV, it missed the refractive index measured below the gap by 3% on average."}, "notes": ["HSE06 can hold up moments and open a false gap in a compound that is really a metal, as many with one d electron or a mixed valence are.", "The onsets share the error of HSE06's gap. In our tests on 44 magnetic insulators of 3d metals, HSE06 missed the measured gap, mostly an edge of absorption, by 0.7 eV on average, and was usually too wide.", "The remaining notes are on the crystal's structure and ground state.", "r²SCAN+U+rVV10 can choose the wrong magnetic order, or give one to a crystal that really has none."], "caution": "Some of these results are doubtful; see the notes after them.", "structure": {"cell": {"a": 6.861, "c": 6.97}, "sites": [["K", "1a", 0, 0, 0], ["Ag", "1d", "1/3", "2/3", 0.5], ["Mn", "1f", "2/3", "1/3", 0.5], ["Br", "6l", 0.3773, 0.0035, 0.7221]], "relaxed_in": "r²SCAN+U+rVV10 (U = 1.7 eV on Mn)", "starting_structure": "a calculated one from the Alexandria database"}, "values": {"refractive_index_at_long_wavelengths": 2.81, "electronic_permittivity": 7.88, "refractive_index_at_589_nm": 1.75, "refractive_index_at_589_nm_by_polarisation": {"across c": 1.9, "along c": 1.49}, "birefringence_at_long_wavelengths": 0.62, "birefringence_at_589_nm": 0.409, "abbe_number": null, "onset_of_direct_absorption_at_1_per_μm_eV": 0.72, "onset_above_band_gap_eV": 0.16, "onset_of_direct_absorption_at_10_per_μm_eV": 0.79, "direct_absorption_at_589_nm_per_μm": 29, "efficiency_of_an_ideal_solar_cell_0.5_μm_thick_by_direct_absorption_percent": 15.9}, "ground_state": {"method": "r²SCAN+U+rVV10", "program": "dft", "energy_above_hull_meV_per_atom": 94, "magnetic_order": "antiferromagnetic"}, "notes_on_the_results": {"notes": ["Every transition is moved up by 0.48 eV, which makes the least direct gap 0.69 eV, as in HSE06. The band gap in HSE06 is 0.56 eV, and without phonons nothing is absorbed between the two.", "The transition across r²SCAN+U+rVV10's least direct gap is forbidden or nearly so: its Kane energy 2|p|²/m is under 0.01 eV. No transition at that point up to 3.0 eV higher has a mean Kane energy of 1 eV. But absorption is strong just above that gap, so the transition across the least direct gap doesn't describe the edge.", "Some polarisation reaches 1 per μm at 0.71 eV, and at 0.85 eV all of them do, a spread of 0.14 eV. By axis, it is first reached at 0.71 eV across c and 0.85 eV along c.", "Up to 8 eV, the mean ε₂, smoothed by 0.1 eV, has peaks of 7.2 at 0.9 eV, 7.1 at 1.6 eV, 5.7 at 2.3 eV and 0.48 at 4.8 eV.", "Light of 589 nm lies above the direct gap, so the index there is the real part of a complex one, which we haven't tested and which can change fast with the wavelength. The mean index doesn't rise from 656 nm to 486, where it is 2.19 and 1.73, so it has no Abbe number.", "Sunlight (AM1.5G) offers 64.3 mA/cm² above the band gap of 0.56 eV, of which a film 500 nm thick on a mirror, with no reflection at its front, absorbs 59.0 by direct transitions. With only the radiative loss of a perfect absorber with that gap, a film's efficiency would be 15.9%. That is as uncertain as the absorption near the edge.", "The shift exceeds the gap that it corrects, so the strength of the absorption near the edge is uncertain. Where that absorption is strong, the index is uncertain too, even at long wavelengths. In a magnet one shift for all transitions is crude, and those within an ion's own shell, which colour many such crystals, are missing.", "The remaining notes are on the crystal's structure and ground state.", "The crystal has moments on Ag, which has no U, and in our tests on such compounds so narrow a gap in r²SCAN+U+rVV10 was typically a seventh of HSE06's."]}, "run_times": {"this_property": ["HSE06 single point with band energies, 2 runs (18 atoms, 18 k-points, spin-polarised): 2.2 min (bands at 4 k-points) and 3.3 min (bands at 5 k-points) on 16 vCPUs (Intel Xeon).", "HSE06 single point with band energies (18 atoms, 18 k-points, bands at 4 k-points, spin-polarised): 2.7 min on 32 vCPUs (Intel Xeon).", "PBEsol+U single point, 6 runs (18 atoms, 12 k-points, spin-polarised): 21 to 35 s each on 4 vCPUs (Intel Xeon), summing to 2.5 min.", "PBEsol+U search for the lowest filling of the orbitals (18 atoms, 12 k-points, spin-polarised, light settings): 26 s on 4 vCPUs (Intel Xeon).", "r²SCAN+U+rVV10 single point with independent-particle optics (18 atoms, 196 k-points, 194 bands, k·p interpolation between the k-points, spin-polarised): 3.2 min on 16 vCPUs (Intel Xeon).", "r²SCAN+U+rVV10 single point with independent-particle optics (18 atoms, 196 k-points, 1 k-point for the optics, 34 empty bands, spin-polarised): 75 s on 16 vCPUs (Intel Xeon).", "Together these used 4.3 vCPU-hours."]}}